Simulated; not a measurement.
{"series": "Exchange of Cl in MCl4 with SiH4, giving the hydride and SiH3–Cl, in the gas", "what_changes": "the central atom, M", "about": "These values are gathered from the members' own records, and the series may have further members that aren't given here. A pair of members is compared in the methods that have both. The methods disagree on it if two put it in opposite orders, each by more than any stated margin, and it's otherwise too close to tell if one is within that margin. Signs are counted likewise. A percentage is null where the mean size is within the margin. Agreement between methods doesn't show that they're right.", "quantities": [{"quantity": "the reaction's enthalpy at 298 K, in kJ/mol", "methods_and_checks": ["Single points, in Gaussian bases, on PBE0-D3(BJ) structures, with shared vibrational and spin–orbit terms. CCSD(T) is in a triple-zeta basis, with MP2's correction to quadruple zeta. A member may never have been made. The check that follows covers only the members that are marked as within it. On 30 measured exchange enthalpies (nearly all the mean, per ligand, of replacing all of a centre's halides, methyls or hydrides with HF or water), ωB97M-V is off by a mean of 5 kJ/mol (11%), and passes the marks that were set beforehand."], "members": [{"member": "TiCl4", "ωB97M-V": 77.1, "PBE0-D3(BJ)": 91.1, "r²SCAN-D4": 102.6, "ωB97M(2)": 95.8, "CCSD(T)": 89.5}, {"member": "MoCl4", "ωB97M-V": 14.0, "PBE0-D3(BJ)": 24.1, "r²SCAN-D4": 31.0, "ωB97M(2)": 25.4, "CCSD(T)": 15.1}, {"member": "WCl4", "ωB97M-V": 15.1, "PBE0-D3(BJ)": 23.0, "r²SCAN-D4": 28.8, "ωB97M(2)": 22.1, "CCSD(T)": 18.4}], "agreement": {"margin": 4.0, "all methods": {"on_each_member's_sign": {"agree": 3, "disagree": 0}, "on_each_pair's_order": {"agree": 2, "disagree": 0, "too_close_to_tell": 1}}, "PBE0-D3(BJ) against ωB97M-V": {"on_each_member's_sign": {"agree": 3, "disagree": 0}, "on_each_pair's_order": {"agree": 2, "disagree": 0, "too_close_to_tell": 1}, "mean_difference": 10.7, "mean_absolute_difference_as_percent_of_the_mean_size": 30.1, "mean_absolute_difference_in_changes_between_members_as_percent_of_their_mean_size": 9.7}, "r²SCAN-D4 against ωB97M-V": {"on_each_member's_sign": {"agree": 3, "disagree": 0}, "on_each_pair's_order": {"agree": 2, "disagree": 0, "too_close_to_tell": 1}, "mean_difference": 18.7, "mean_absolute_difference_as_percent_of_the_mean_size": 52.9, "mean_absolute_difference_in_changes_between_members_as_percent_of_their_mean_size": 18.7}, "ωB97M(2) against ωB97M-V": {"on_each_member's_sign": {"agree": 3, "disagree": 0}, "on_each_pair's_order": {"agree": 2, "disagree": 0, "too_close_to_tell": 1}, "mean_difference": 12.4, "mean_absolute_difference_as_percent_of_the_mean_size": 34.9, "mean_absolute_difference_in_changes_between_members_as_percent_of_their_mean_size": 18.5}, "CCSD(T) against ωB97M-V": {"on_each_member's_sign": {"agree": 3, "disagree": 0}, "on_each_pair's_order": {"agree": 2, "disagree": 0, "too_close_to_tell": 1}, "mean_difference": 5.6, "mean_absolute_difference_as_percent_of_the_mean_size": 15.8, "mean_absolute_difference_in_changes_between_members_as_percent_of_their_mean_size": 17.9}}}, {"quantity": "the saddle point's enthalpy over the separate reactants at 298 K, in kJ/mol", "methods_and_checks": ["Single points, in Gaussian bases, on PBE0-D3(BJ) structures, with shared vibrational and spin–orbit terms. CCSD(T) is in a triple-zeta basis, with MP2's correction to quadruple zeta. A member may never have been made. The check that follows covers only the members that are marked as within it. A check on 9 measured activation energies (of β-hydride elimination from alkyls of B, Al and Ga, and of the decay of SiH4, Si2H6 and GeH4) missed its marks, as only 5 gave a saddle in PBE0. With ωB97M-V added for such saddles, 9 of the same cases give one, and ωB97M-V is off by a mean of 10 kJ/mol (6.3%), and most on Si2H6, whose saddle lies under its products. Its changes between like molecules are 83% off, and too few are clear for a verdict. Any complex of the two reactants isn't calculated here. Where a Lewis acid meets a base such as NH3 or H2O, the barrier from their complex can be higher by 100 kJ/mol or more."], "members": [{"member": "TiCl4", "ωB97M-V": 126.6, "PBE0-D3(BJ)": 114.7, "r²SCAN-D4": 122.0, "ωB97M(2)": 129.2, "CCSD(T)": 127.0}, {"member": "MoCl4", "note": "Oxidative addition followed by reductive elimination, a common path on a centre with d electrons to spare, wasn't searched.", "ωB97M-V": 94.3, "PBE0-D3(BJ)": 85.8, "r²SCAN-D4": 92.8, "ωB97M(2)": 96.4, "CCSD(T)": 95.4}, {"member": "WCl4", "note": "Oxidative addition followed by reductive elimination, a common path on a centre with d electrons to spare, wasn't searched.", "ωB97M-V": 77.1, "PBE0-D3(BJ)": 64.2, "r²SCAN-D4": 68.9, "ωB97M(2)": 76.3, "CCSD(T)": 80.9}], "agreement": {"margin": 4.0, "all methods": {"on_each_member's_sign": {"agree": 3, "disagree": 0}, "on_each_pair's_order": {"agree": 3, "disagree": 0}}, "PBE0-D3(BJ) against ωB97M-V": {"on_each_member's_sign": {"agree": 3, "disagree": 0}, "on_each_pair's_order": {"agree": 3, "disagree": 0}, "mean_difference": -11.1, "mean_absolute_difference_as_percent_of_the_mean_size": 11.2, "mean_absolute_difference_in_changes_between_members_as_percent_of_their_mean_size": 8.9}, "r²SCAN-D4 against ωB97M-V": {"on_each_member's_sign": {"agree": 3, "disagree": 0}, "on_each_pair's_order": {"agree": 3, "disagree": 0}, "mean_difference": -4.77, "mean_absolute_difference_as_percent_of_the_mean_size": 4.8, "mean_absolute_difference_in_changes_between_members_as_percent_of_their_mean_size": 13.5}, "ωB97M(2) against ωB97M-V": {"on_each_member's_sign": {"agree": 3, "disagree": 0}, "on_each_pair's_order": {"agree": 3, "disagree": 0}, "mean_difference": 1.3, "mean_absolute_difference_as_percent_of_the_mean_size": 1.8, "mean_absolute_difference_in_changes_between_members_as_percent_of_their_mean_size": 6.9}, "CCSD(T) against ωB97M-V": {"on_each_member's_sign": {"agree": 3, "disagree": 0}, "on_each_pair's_order": {"agree": 3, "disagree": 0}, "mean_difference": 1.77, "mean_absolute_difference_as_percent_of_the_mean_size": 1.8, "mean_absolute_difference_in_changes_between_members_as_percent_of_their_mean_size": 6.9}}}]}